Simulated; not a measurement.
{"formula": "Co3Ni2Pd", "space_group": "C2/m", "property": "plasma frequency and Fermi velocity", "method": {"name": "r²SCAN", "program": "The DFT code and BoltzTraP2 26.3.1", "known_error": "In our tests on 28 metals, its plasma frequencies missed the measured ones by 13% in the median and were mostly too high, most of all in the magnets Fe and FeSn, at 1.7 and 2.6 times the measured."}, "notes": ["BoltzTraP2 interpolated the bands from 3182 irreducible k-points. The sums over the Fermi surface are at 300 K, without spin–orbit coupling. The plasma frequency is Drude's, unscreened. All electrons are taken to have one mean free path λ, which isn't calculated. Correlations that make electrons heavier are left out.", "These are the figures of the magnetic order that is given, and can change much with that order.", "The remaining notes are on the crystal's structure and ground state.", "r²SCAN puts the magnetic metals Cr, Fe and Co too low in energy beside many of their compounds, so one that has been made can seem unstable, most of all where that element is among its competing phases.", "r²SCAN can give a metal moments that are too large, or that the real one lacks, and can choose the wrong order."], "structure": {"cell": {"a": 7.97, "b": 3.627, "c": 10.061, "beta": 108.96}, "sites": [["Co", "4i", 0.1618, 0, 0.044], ["Co", "4i", 0.1644, 0, 0.5378], ["Co", "4i", 0.1796, 0, 0.304], ["Ni", "4i", 0.4913, 0, 0.6176], ["Ni", "4i", 0.4958, 0, 0.878], ["Pd", "4i", 0.1581, 0, 0.7898]], "relaxed_in": "r²SCAN", "starting_structure": "a calculated one from the Alexandria database"}, "values": {"plasma_frequency_eV": 5.65, "rms_fermi_velocity_1e5_m_per_s": 4.18, "resistivity_times_mean_free_path_1e-16_ohm_m2": 9.51, "lowest_plasma_frequency_eV": 5.45, "highest_plasma_frequency_eV": 5.9, "resistivity_times_mean_free_path_along_best_axis_1e-16_ohm_m2": 8.59, "resistivity_times_mean_free_path_along_worst_axis_1e-16_ohm_m2": 11.1, "spin_polarisation_of_current_percent": 70}, "ground_state": {"method": "r²SCAN", "program": "dft", "energy_above_hull_meV_per_atom": 63, "magnetic_order": "ferromagnetic"}, "notes_on_the_results": {"notes": ["The plasma frequency is 5.90 eV at 16° from c, 5.59 along b and 5.45 at 16° from the normal to the bc plane, with a root mean square of 5.65.", "The resistivity times λ is 8.59 × 10⁻¹⁶ Ω m² at 14° from c, 9.17 along b and 11.1 at 14° from the normal to the bc plane, with a harmonic mean of 9.51.", "The mean plasma frequency is 5.21 eV for the majority spin and 2.17 eV for the minority spin, which add in squares. In these sums the two spins have 0.13 and 0.67 states per eV and atom, with root-mean-square velocities of 9.51 and 1.76 × 10⁵ m/s. With one relaxation time, the current's spin polarisation is 70%, in favour of the majority spin."]}, "run_times": {"this_property": ["r²SCAN single point with band energies, 23 runs (12 atoms, 735 k-points, spin-polarised): from 35 s (bands at 148 k-points) to 71 s (bands at 160 k-points) on 16 vCPUs, summing to 18 min.", "BoltzTraP2, band interpolation and Boltzmann transport, 3 runs (12 atoms): from 73 s (20 bands, 148 irreducible k-points) to 84 s (21 bands, 426 irreducible k-points) on 4 vCPUs (AMD EPYC), summing to 3.9 min.", "BoltzTraP2, band interpolation and Boltzmann transport (12 atoms, 21 bands, 3,182 irreducible k-points): 66 s on 32 vCPUs (AMD EPYC).", "Together these used 5.7 vCPU-hours."]}}